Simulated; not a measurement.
{"formula": "Ta4FeNi", "space_group": "I422", "property": "Mössbauer parameters", "of": {"nucleus": "57Fe"}, "method": {"name": "r²SCAN", "program": "dft", "known_error": "In our tests its isomer shifts missed 37 measured ones by 0.07 mm/s on average, and its splittings were typically a quarter off, but far more in FeSi, FeP and FeSe and where d orbitals are nearly degenerate."}, "notes": ["The parameters are for atoms at rest. Velocities are for the γ ray of 14.41 keV. The splitting has the sign of eQVzz, for the excited level's tabulated quadrupole moment Q of +160 mb (Stone, IAEA, INDC(NDS)-0833, 2021).", "The isomer shift is against α-iron, at room temperature, from the density at the nucleus by a straight line that is fitted to the measured shifts of 37 sites.", "Spin–orbit coupling is left out, which can move the gradients at and beside Ta. In our tests it moved some heavy elements' by next to nothing, and Bi's in Bi₂Se₃ by over half.", "The remaining notes are on the crystal's structure and ground state.", "r²SCAN puts the magnetic metals Cr, Fe and Co too low in energy beside many of their compounds, so one that has been made can seem unstable, most of all where that element is among its competing phases."], "values": {"sites": {"Fe": {"isomer_shift_mm_per_s": -0.5, "quadrupole_splitting_mm_per_s": -0.05, "Vzz_1e21_V_per_m2": -0.29, "asymmetry": 0, "Vzz_axis": "along c (towards a neighbouring Ni)"}}}, "structure": {"cell": {"a": 6.101, "c": 4.968}, "sites": [["Ta", "8j", 0.1613, 0.6613, 0.25], ["Fe", "2a", 0, 0, 0], ["Ni", "2b", 0, 0, 0.5]], "relaxed_in": "r²SCAN", "starting_structure": "a guess, made by putting other elements into another crystal's structure, and relaxing or resizing it with learned potentials"}, "ground_state": {"method": "r²SCAN", "program": "dft", "energy_above_hull_meV_per_atom": 39, "magnetic_order": "none"}, "notes_on_the_results": {"notes": ["By Löwdin's projections, Fe's d orbitals hold 6.95 electrons, and dxy + dx²−y² − (dxz + dyz)/2 − dz² is +0.04, with z along the axis of Vzz. These counts move charge from anions to cations, so they compare only between sites with like neighbours, and to about 0.03 electron. A positive imbalance makes Vzz more positive, but uneven p orbitals, which aren't counted, often outweigh it."]}, "run_times": {"this_property": ["r²SCAN single point with electric field gradients (6 atoms, 17×17×17 k-mesh): 26 s on 16 vCPUs (AMD EPYC).", "r²SCAN single point with electric field gradients (6 atoms, 13×13×13 k-mesh): 40 s on 4 vCPUs (AMD EPYC).", "r²SCAN single point (6 atoms, 10×10×10 k-mesh): 29 s on 4 vCPUs (AMD EPYC).", "Together these used 12 vCPU-minutes."]}}